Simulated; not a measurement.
{"property": "segregation of a dopant, solute or vacancy to a planar fault", "host": "Ag", "host_structure": "fcc", "fault": "intrinsic stacking fault on (1 1 1)", "guest": "Li on a site of Ag", "series": ["Guests on sites of Ag at the intrinsic stacking fault on (1 1 1) in fcc Ag"], "definition": "A segregation energy is that of the cell with the guest at a site, less that with it at the reference, 13.1 Å from the fault's middle. A negative one means that the fault binds the guest.", "method": "r²SCAN in VASP 6.6.1, with plane waves and PAW, in a fixed periodic cell of 132 sites, in which the faults lie 26 Å apart and the guest 10.1 Å from its images. The learned potential PET-MAD, which knows no charge, relaxed 15 starts, with the guest or its neighbours pushed off each site. r²SCAN relaxed every atom, from each ideal site, with no shake to break a start's symmetry. It took the PAW files Ag and Li_sv, and our own optimiser moved the atoms. Any Bader charges are critic2's, on VASP's grid, and any moments are within the PAW spheres. The plane waves had a cutoff of 520 eV, with Gaussian smearing of 0.2 eV, and energies are taken to zero width. It was relaxed on 4×4×1 k-points, and its energy is on 6×6×2. Each final structure was run with and without spin, on the coarser mesh, and the lower state kept. PBEsol and RPBE repeated the main sites as single points on r²SCAN's structures, at 520 and 520 eV. The structures were scaled by 0.987 for PBEsol and 1.026 for RPBE, which brings the pure host to that functional's own volume. There is no spin–orbit coupling, and no vibration or temperature. Neighbours are listed out to 3.54 Å, or to 1.22 times the nearest one's distance if that is more. The clean fault's and the perfect crystal's values are from smaller cells, with their own meshes and cutoffs.", "known_errors": "No segregation energy has been checked directly. The changes that they imply in an intrinsic fault's energy missed their check against four measured alloys of Cu and Ag, with 5 to 10% of solute: all fell, as measured, but the median error was 75% (8 mJ/m²), and the three of Cu fell too far. Wider or longer cells, or denser k-meshes, moved the energies of ten substitutional solutes in nonmagnetic elemental metals by 0.005 eV (5%) on average, and at most by 0.02. Larger cells weren't tried in compounds. A search with three times the starts and no symmetry changed one of 13 cases drawn at random, none of them an interstitial, by over 0.01 eV. That was Ni in TiN, by 0.06, which can leave its site in several directions. A metal's expansion is an estimate, corrected by the finer mesh's stress and a guessed stiffness, and can differ by 0.05 Å from its relaxed structure's. Any checks and tests that are quoted were made in another program, our DFT code, on like cells. On six nonmagnetic solutes in metals, the two programs' segregation energies differed on average by 0.005 eV (6%) in r²SCAN, and 0.006 (9%) in PBEsol and RPBE.", "segregation_energy_on_the_site_nearest_the_fault's_middle_eV": {"r2SCAN": -0.005, "PBEsol": -0.005, "RPBE": -0.004}, "agreement": "Every method is within 0.01 of zero.", "sites": [{"height_ang": -1.19, "segregation_energy_eV": {"r2SCAN": -0.005, "PBEsol": -0.005, "RPBE": -0.004}, "r2SCAN": {"without_the_guest": {"stacking": "hexagonal", "neighbours_ang": "9 Ag at 2.905, 3 Ag at 2.912"}, "neighbours_ang": "9 Ag at 2.885, 3 Ag at 2.890", "move_off_the_site_ang": 0.0, "bader_charge_e": 0.9, "segregation_on_the_coarser_mesh_eV": 0.0}}, {"height_ang": -3.57, "segregation_energy_eV": {"r2SCAN": 0.001, "PBEsol": 0.001, "RPBE": 0.0}, "r2SCAN": {"without_the_guest": {"stacking": "cubic", "neighbours_ang": "12 Ag at 2.905"}, "neighbours_ang": "9 Ag at 2.887, 3 Ag at 2.893", "move_off_the_site_ang": 0.01, "bader_charge_e": 0.9, "segregation_on_the_coarser_mesh_eV": 0.001}}, {"height_ang": -5.94, "segregation_energy_eV": {"r2SCAN": 0.001}, "r2SCAN": {"without_the_guest": {"stacking": "cubic", "neighbours_ang": "12 Ag at 2.904"}, "neighbours_ang": "12 Ag at 2.887", "move_off_the_site_ang": 0.0, "bader_charge_e": 0.9, "segregation_on_the_coarser_mesh_eV": 0.001}}, {"height_ang": -10.68, "segregation_energy_eV": {"r2SCAN": 0.0}, "r2SCAN": {"without_the_guest": {"stacking": "cubic", "neighbours_ang": "12 Ag at 2.904"}, "neighbours_ang": "9 Ag at 2.886, 3 Ag at 2.890", "move_off_the_site_ang": 0.0, "bader_charge_e": 0.9, "segregation_on_the_coarser_mesh_eV": 0.0}}, {"height_ang": -13.05, "role": "the reference", "stands_at_eV": 0.0, "r2SCAN": {"without_the_guest": {"stacking": "cubic", "neighbours_ang": "12 Ag at 2.904"}, "neighbours_ang": "12 Ag at 2.887", "move_off_the_site_ang": 0.0, "bader_charge_e": 0.9}}], "change_in_the_fault's_energy_for_each_percent_of_those_sites_mJ_per_m2": {"about": "It's an estimate for dilute guests spread at random, with no segregation. One part sums the energies on the 6 atomic planes of Ag nearest the fault, and is uncertain by about 0.7, from the reference alone. The other is from the clean fault's energies in our DFT code under biaxial strains of ±2%, as each per cent changes the lattice by −0.035%, taken as alike along all axes.", "r2SCAN": -0.2, "its_parts": {"from_the_sites": -0.1, "from_the_lattice": -0.1}}, "relaxation_volume_at_the_reference_from_the_cell's_pressure_r2SCAN_ang3": -1.8, "clean_fault_r2SCAN": {"energy_mJ_per_m2": 19.3, "expansion_along_the_normal_ang": 0.02, "volume_for_each_site_ang3": 17.33}, "perfect_crystal_r2SCAN": {"space_group": "Fm-3m (225)", "unstrained_cell_to_which_the_indices_refer": {"a_ang": 4.106, "b_ang": 4.106, "c_ang": 4.106, "alpha": 90.0, "beta": 90.0, "gamma": 90.0}, "bulk_modulus_at_fixed_shape_and_sites_GPa": 103}, "structures_r2SCAN": {"about": "The atoms are those nearest the guest, in Å from it, with z along the fault's normal.", "cell_ang": [[8.711, -5.029, 0.0], [0.0, 10.058, 0.0], [0.0, 0.0, 26.105]], "at_a_height_of_-1.19_ang": ["Li 0.000 0.000 0.000", "Ag 1.444 2.498 -0.001", "Ag 2.885 0.002 -0.001", "Ag -1.441 -2.500 -0.001", "Ag 1.441 -2.500 -0.001", "Ag -2.885 0.002 -0.001", "Ag -1.444 2.498 -0.001", "Ag 1.443 0.833 -2.357", "Ag 0.000 -1.666 -2.357", "Ag -1.443 0.833 -2.357", "Ag 1.445 0.834 2.360", "Ag 0.000 -1.668 2.360", "Ag -1.445 0.834 2.360", "Ag -2.896 -1.672 -2.366", "Ag 2.896 -1.672 -2.366", "Ag 0.000 3.344 -2.366", "Ag -2.895 -1.671 2.370", "Ag 2.895 -1.671 2.370", "Ag 0.000 3.343 2.370", "Ag 0.000 0.000 4.743", "Ag -1.451 -0.838 -4.739", "Ag 0.000 1.675 -4.739", "Ag 1.451 -0.838 -4.739", "Ag -4.354 -2.514 -0.001", "Ag 0.000 5.028 -0.001", "Ag 4.354 -2.514 -0.001", "Ag 2.905 3.351 -2.373", "Ag 4.355 0.840 -2.373", "Ag -1.450 -4.191 -2.373", "Ag 1.450 -4.191 -2.373"], "at_the_reference": ["Li 0.000 0.000 0.000", "Ag 1.443 2.499 0.000", "Ag 2.886 0.000 0.000", "Ag -1.443 -2.499 0.000", "Ag 1.443 -2.499 0.000", "Ag -2.886 0.000 0.000", "Ag -1.443 2.499 0.000", "Ag 1.444 0.834 -2.358", "Ag -1.444 -0.834 2.358", "Ag 1.444 -0.834 2.358", "Ag 0.000 -1.667 -2.358", "Ag 0.000 1.667 2.358", "Ag -1.444 0.834 -2.358", "Ag 2.897 1.673 2.365", "Ag -2.897 -1.673 -2.365", "Ag 0.000 -3.345 2.365", "Ag 2.897 -1.673 -2.365", "Ag -2.897 1.673 2.365", "Ag 0.000 3.345 -2.365", "Ag 1.451 0.838 4.739", "Ag -1.451 -0.838 -4.739", "Ag 0.000 -1.675 4.739", "Ag 1.451 -0.838 -4.739", "Ag -1.451 0.838 4.739", "Ag 0.000 1.675 -4.739", "Ag -4.354 -0.840 2.369", "Ag 2.904 3.351 -2.369", "Ag -2.904 -3.351 2.369", "Ag 4.354 0.840 -2.369", "Ag -1.450 -4.191 -2.369"]}, "run_times": ["r²SCAN relaxation of the perfect crystal, in VASP (1 atoms): 360 s on 16 vCPUs (AMD EPYC).", "r²SCAN relaxation of a fault, with single points of it and of the perfect crystal, in VASP (11 atoms): 1,872 s on 32 vCPUs (AMD EPYC).", "a search of a guest's sites and forms on the learned potential PET-MAD (132 atoms): 45 s on 16 vCPUs (AMD EPYC).", "r²SCAN runs of the wide cell without a guest, in VASP, 2 runs (132 atoms): 10,564 to 11,358 s each on 32 vCPUs (AMD EPYC, Intel Xeon).", "r²SCAN relaxation and single point of a guest at one site, in VASP, 5 runs (132 atoms): 9,209 to 15,495 s each on 32 vCPUs (AMD EPYC).", "PBEsol search for the perfect crystal's volume, in VASP (1 atoms): 79 s on 16 vCPUs (AMD EPYC).", "PBEsol single points on r²SCAN's structures, in VASP, 3 runs (132 atoms): 6,958 to 10,641 s each on 32 vCPUs (AMD EPYC).", "RPBE search for the perfect crystal's volume, in VASP (1 atoms): 108 s on 16 vCPUs (AMD EPYC).", "RPBE single points on r²SCAN's structures, in VASP, 3 runs (132 atoms): 6,049 to 8,983 s each on 32 vCPUs (AMD EPYC)."]}